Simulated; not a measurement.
{"step": "cyclo[CH(SiI3)CHCHCHCH]* → cyclo[CH(SiI2)CHCHCHCH]* + I*", "face": "NiSi(010)", "about": "Part of a network of reactions for the thermal atomic layer deposition of NiSi on itself. The slab was cut from the crystal at rev-vdW-DF2's lattice (a = 5.156, b = 3.364, c = 5.600 Å), and is 6.7 Å thick, with its lowest 40% of atoms held and Ni and Si outermost. In rev-vdW-DF2 its surface energy is 16% above that of the lowest face that was tried, (111), at chemical potentials midway between those of the film's equilibria with its two neighbouring solids. In rev-vdW-DF2's tests of this slab with Cl, CO and an adatom, a finer k-mesh than the energies' moved an energy of adsorption by up to 0.01 eV (0.9%), a wider cell (where the site was the same) by 0.05 eV (3.9%), and more held layers by 0.03 eV (2.3%), where the percentages are of those energies' mean size. Large adsorbates in the wide cell also shift the top atoms sideways, by up to 0.5 Å, which those tests don't cover. ", "method": "Plane-wave PAW DFT in our DFT code. rev-vdW-DF2 made the structures and vibrations, from starts that learned potentials proposed, and r²SCAN+rVV10, optB88-vdW and RPBE are single points on those structures. optB88-vdW is close kin to rev-vdW-DF2, so their agreement shows little, and RPBE has no dispersion, so it binds large fragments too weakly. A star marks what is adsorbed. Each fragment is alone in its cell on a clean face, where a film that grows is crowded and rough. Energies are electronic, with no zero-point energy unless they say so. The slab is Ni40Si40, with its lowest 32 atoms held, in a cell of 1.16 nm² by 25 Å, with a dipole correction. Its k-mesh is 2×2 shifted for structures and 3×3 shifted for energies, which are extrapolated from a Gaussian smearing of 0.2 eV. Each energy had a search for lower electronic states. rev-vdW-DF2's also tested for a magnet, and the other methods have spin only where it found one. Wavenumbers are with the slab held still, so by the reduced mass the stretch of a bond to one of its atoms is too low, by up to about half where that atom is much the lighter. Reactants and products are each at their lowest found, and apart, from runs that aren't among those timed here. For a metal complex that any cycle doses, a whole silane, H2, O2, O3 and N2O, that is only among the forms in which it lands from the gas. Free molecules and solids were relaxed in rev-vdW-DF2 too, in cells and meshes of their own, and each method has one cutoff for them and the slab. Atoms count as bonded within 1.22 times the sum of their covalent radii plus 0.1 Å, and hollows of different stacking aren't told apart.", "search": "The learned potential PET-MAD began 18 scans and 40 guesses with the bonds half made, and refined the lowest, which it also tried at 24 other places. Another learned potential climbed from 32 copies of the lowest tops. DFT tried 3 of the lowest paths, and a lower one may exist. Moves between sites and conformers are taken to be faster than the step. One calculator jumped between all these structures, which is the likely cause of any warning on its trajectory's energy.", "known_errors": ["Against 15 barriers of small molecules on Ru, Rh, Ir and NiAl, derived from measurements (three are those of functionals that match molecular beams, one of them RPBE), the mean absolute error was 0.41 eV (46% of the mean size) in rev-vdW-DF2, 0.50 (55%) in r²SCAN+rVV10, 0.35 (39%) in optB88-vdW and 0.16 (18%) in RPBE. On average rev-vdW-DF2 put the 7 from the gas 0.56 eV (77%) too low, the 5 splittings on the surface 0.29 eV (31%) too low and the 3 recombinations 0.28 eV (22%) too high. In rev-vdW-DF2, 29 differences between them of over 0.2 eV (0.87 on average) were 58% off, and 86% had the right sign. So rev-vdW-DF2 missed our pass mark (0.2 eV and 25%, with differences under 50% off and 85% right in sign). RPBE met it. Trends between faces are barely tested. No measured case had a halogen, a precursor or a large ligand, or was on Mo or a silicide.", "A random 162 steps were searched again on PET-MAD alone, about three times as hard and from another seed. In rev-vdW-DF2 its top was over 0.1 eV lower (about 14% of a typical barrier) in 24, and that much higher in 11. Only 10 of the lower ones were converged saddles that lead to the products, and those were at most 0.5 eV lower.", "As a test of the program alone, VASP made r²SCAN+rVV10 single points on the same structures for 1099 steps of smaller fragments without spin. Its barriers differed from our DFT code's by a mean 0.004 eV (0.6% of their mean size), and by at most 0.03."], "outcome": "The top is a saddle that was converged on DFT's forces, with a negative curvature along its mode. DFT relaxations from its two sides gave the structures before and after it. Those could stop at 0.05 eV/Å, so either may be a shelf and no true minimum.", "top_above_the_reactants_eV": {"rev-vdW-DF2": 0.36, "r²SCAN+rVV10": 0.52, "optB88-vdW": 0.38, "RPBE": 0.63, "range": "0.27 eV, 57% of their mean size (0.16 eV without RPBE)"}, "top_above_the_free_molecule_eV": {"rev-vdW-DF2": -2.19, "r²SCAN+rVV10": -2.46, "optB88-vdW": -2.13, "RPBE": -0.03, "range": "2.43 eV, 143% of their mean size (0.33 eV without RPBE)", "signs": "too near zero to tell"}, "reaction_energy_eV": {"rev-vdW-DF2": -1.61, "r²SCAN+rVV10": -1.7, "optB88-vdW": -1.48, "RPBE": -1.08, "range": "0.62 eV, 42% of their mean size (0.22 eV without RPBE)", "signs": "agree"}, "rates": {"about": "By transition-state theory, at kT/h over the highest in free energy of the top and the two sides, with no tunnelling, diffusion or count of equivalent paths. Where two fragments meet, a constant is per site, and is to be multiplied by both coverages. The adsorbate's atoms vibrate harmonically on a rigid slab, with imaginary modes and those under 50 cm⁻¹ raised to that, which understates the entropy of what is loosely bound.", "°C": [200, 300, 400], "forward": {"rev-vdW-DF2_zero_point_change_to_the_top_eV": -0.03, "rev-vdW-DF2_prefactor_over_the_top_at_300_°C_per_s": "3.9e+12", "log10_rate_constant_per_s": {"rev-vdW-DF2": [9.0, 9.7, 10.1], "r²SCAN+rVV10": [7.4, 8.3, 9.0], "optB88-vdW": [8.8, 9.5, 10.0], "RPBE": [6.1, 7.3, 8.1], "range": [2.9, 2.4, 2.0], "range_without_RPBE": [1.6, 1.4, 1.1]}}, "backward": {"rev-vdW-DF2_zero_point_change_to_the_top_eV": -0.04, "rev-vdW-DF2_prefactor_over_the_top_at_300_°C_per_s": "3.0e+12", "log10_rate_constant_per_s": {"rev-vdW-DF2": [-8.2, -4.6, -2.0], "r²SCAN+rVV10": [-10.7, -6.7, -3.8], "optB88-vdW": [-6.9, -3.5, -1.1], "RPBE": [-5.4, -2.3, -0.1], "range": [5.3, 4.4, 3.7], "range_without_RPBE": [3.8, 3.2, 2.7]}}, "from_the_gas": {"about": "Of an ideal gas that is trapped at every collision, and then either leaves or takes this step, on 15 sites a nm².", "collisions_per_site_and_s_at_10_Pa": [3700.0, 3400.0, 3100.0], "log10_chance_per_collision": {"rev-vdW-DF2": [0.0, 0.0, 0.0], "r²SCAN+rVV10": [0.0, 0.0, 0.0], "optB88-vdW": [0.0, 0.0, 0.0], "RPBE": [-7.5, -7.5, -7.5], "range": [7.5, 7.5, 7.5], "range_without_RPBE": [0.0, 0.0, 0.0]}}}, "in_rev-vdW-DF2": {"apart": {"cyclo[CH(SiI3)CHCHCHCH]*": "I to 1 Ni; C to 1 Ni (×2); C to 1 Si (×2)", "I*": "I to 1 Ni and 2 Si", "cyclo[CH(SiI2)CHCHCHCH]*": "Si to 2 Ni; I to 2 Ni; C to 1 Si (×2); C to 1 Ni (×2)"}, "along_the_path": {"before": {"eV_against_the_top_on_the_structures_mesh": -0.35, "parting_Si2–I4_Å": 2.46, "bonded": "I to 1 Ni; C to 1 Ni (×2); C to 1 Si (×2)"}, "top": {"eV_against_the_top_on_the_structures_mesh": 0.0, "parting_Si2–I4_Å": 3.03, "bonded": "I to 1 Ni (×2); C to 1 Ni (×2); C to 1 Si (×2)"}, "after": {"eV_against_the_top_on_the_structures_mesh": -0.27, "parting_Si2–I4_Å": 3.9, "bonded": "I to 1 Ni; I to 1 Ni and 1 Si; C to 1 Ni (×2); C to 1 Si (×2)"}}, "at_the_top": {"bonds_to_the_slab_Å": {"I1–Ni(s)": [2.64], "I4–Ni(s)": [2.64], "C7–Ni(s)": [2.23], "C9–Ni(s)": [2.15], "C11–Si(s)": [1.94], "C13–Si(s)": [1.95]}, "own_bonds_Å": {"I1–Si2": 2.62, "Si2–I3": 2.52, "Si2–I4": 3.03, "Si2–C5": 1.94, "C5–C7": 1.49, "C7–C9": 1.39, "C9–C11": 1.51, "C5–C13": 1.55, "C11–C13": 1.55}, "bader_charge_e": -1.54, "bader_charges_e": {"I1": -0.3, "Si2": 1.25, "I3": -0.41, "I4": -0.28, "C5": -0.58, "C7": -0.1, "C9": -0.12, "C11": -0.57, "C13": -0.59}, "work_function_eV": {"clean": 5.01, "with_it": 4.87}, "d_band_centre_of_the_bonded_atoms_when_clean_eV": -1.77, "largest_move_of_a_slab_atom_Å": 0.53, "wavenumbers_cm-1": "34i 18 25 29 47 59 73 85 88 147 202 213 244 293 315 339 418 479 617 670 728 738 767 854 876 903 954 983 1010 1028 1071 1078 1147 1166 1220 1291 1424 2486 2934 2980 3080 3096", "structure_Å": "I1 0.00 0.00 2.66; Si2 -2.46 -0.37 3.48; I3 -2.44 -1.78 5.58; I4 -3.56 2.21 2.35; C5 -3.03 -1.58 2.07; H6 -3.02 -0.80 1.25; C7 -4.38 -2.21 2.20; H8 -5.24 -1.67 2.60; C9 -4.28 -3.60 2.17; H10 -5.02 -4.28 2.59; C11 -2.89 -4.05 1.79; H12 -2.45 -4.80 2.47; C13 -2.06 -2.74 1.73; H14 -1.22 -2.79 2.45; Ni(s) 0.31 -0.53 0.10; Ni(s) -4.89 2.07 0.07; Ni(s) -5.15 -3.03 0.28; Si(s) -3.39 -4.67 0.03; Si(s) -1.18 -2.30 0.05"}}, "notes": ["cyclo[CH(SiI3)CHCHCHCH]* is taken as it lands from the gas, with no full bond from its Si to the slab. A form with one may be much lower, and may be the one in which it lands on another face."], "run_times": ["a search for a fragment's poses with the learned potential PET-MAD (94 atoms): 966 s on 16 vCPUs (AMD EPYC).", "a search for a step's saddles with the learned potential PET-MAD (94 atoms): 1,301 s on 16 vCPUs (AMD EPYC).", "rev-vdW-DF2 search for a saddle and its ends in our DFT code, with the learned potential PET-MAD choosing the steps (94 atoms): 750 s on 16 vCPUs (AMD EPYC).", "rev-vdW-DF2 relaxation of a slab in our DFT code (80 atoms): 40 s on 16 vCPUs (Intel Xeon).", "rev-vdW-DF2 single point on a slab in our DFT code, with a search for lower electronic states, 3 runs (80 to 94 atoms): 38 to 545 s each on 16 vCPUs (Intel Xeon).", "r²SCAN+rVV10 single point on a slab in our DFT code, with a search for lower electronic states, 2 runs (80 to 94 atoms): 477 to 576 s each on 16 vCPUs (Intel Xeon).", "optB88-vdW single point on a slab in our DFT code, with a search for lower electronic states, 2 runs (80 to 94 atoms): 35 to 76 s each on 16 vCPUs (AMD EPYC).", "RPBE single point on a slab in our DFT code, with a search for lower electronic states, 2 runs (80 to 94 atoms): 28 to 69 s each on 16 vCPUs (AMD EPYC).", "searches for saddles and their ends with a learned potential, and not DFT (94 atoms): 29 s on one shared H100.", "rev-vdW-DF2 force constants of an adsorbate by finite differences in our DFT code, 3 runs (94 atoms): 456 to 616 s each on 16 vCPUs (AMD EPYC)."]}